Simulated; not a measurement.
{"formula": "Ag5BiTe6", "space_group": "C2/m", "property": "Bader charges", "method": {"name": "r²SCAN+rVV10, with Bader's analysis of the density", "program": "our DFT code", "known_error": "In our tests on over 100 crystals, our DFT code's and VASP's mean charges of an element differed by 0.01 e in the median, and by about 0.3 e at most, in perchlorates, where our DFT code's match a calculation with all the electrons."}, "notes": ["A Bader charge is not an oxidation state: in a salt it's usually smaller, and in an alloy it also counts how the atoms share the space.", "Our own script averages the atoms' charges, and gives any maximum of the density on a bond between two like atoms of a non-metal or metalloid to those atoms.", "Electrons between the atoms, as in an electride, count as an atom's unless the density has a maximum there.", "The values leave out spin–orbit coupling."], "structure": {"cell": {"a": 7.228, "b": 12.516, "c": 7.244, "beta": 109.66}, "sites": [["Ag", "2a", 0, 0, 0], ["Ag", "4g", 0, 0.3446, 0], ["Ag", "4h", 0, 0.1694, 0.5], ["Bi", "2d", 0, 0.5, 0.5], ["Te", "4i", 0.2301, 0, 0.7487], ["Te", "8j", 0.2551, 0.3254, 0.7634]], "relaxed_in": "r²SCAN+rVV10", "starting_structure": "a calculated one from the Alexandria database"}, "values": {"mean_charges_e": {"Ag": 0.19, "Bi": 0.71, "Te": -0.28}, "mean_basin_volumes_Å3": {"Ag": 19.8, "Bi": 25.4, "Te": 30.7}}, "ground_state": {"method": "r²SCAN+rVV10", "program": "our DFT code", "energy_above_hull_meV_per_atom": 47, "magnetic_order": "none"}, "run_times": {"this_property": ["Our DFT code, r²SCAN+rVV10 single point with Bader charges (12 atoms, 288 k-points): 37 s on 16 vCPUs (Intel Xeon)."]}}